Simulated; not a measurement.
{"subject": "A step of wet etching: the Si–O bond of Si(OH)₃–OSiH₃, attacked in water by OH⁻ with N(CH₃)₄⁺, with 3 further water molecules", "context": "The cluster is a free molecule that stands for one site of SiO₂, with no lattice to hold it. The etchant is met in concentrated TMAH. Clusters and etchants are crossed systematically, so this needn't be a workable etch, and one step's rate isn't a film's etch rate.", "cluster_smiles": "O[Si:1](O)(O)[O:2][SiH3]", "etchant_smiles": "[OH-:3].C[N+](C)(C)C", "numbered_atoms": "1 is the centre, 2 leaves it, and 3 or an atom like it attacks. Protons on N, O, S and halogens are free to move, so the names are of the starting forms.", "total_charge": 0, "method": {"search": "A learned potential (OrbMol-v2), with a correction for the solvent that we fitted to DFT, searched at random for the complexes, intermediates and saddles, with protons passing directly or by way of the other molecules. It kept only paths on which the named etchant breaks the named bond, though a water may bind the centre too, and which leave the cluster's other bonds whole. So an attack by another of the molecules, on another bond or on a capping group may be faster. Most of that search ran on a quicker network that we taught to copy the potential, which then refined the lowest. All structures are closed shells, so no path by way of radicals, or of the solid's own electrons and holes, was searched.", "structures_and_vibrations": "B3LYP-D4 in PySCF, in a C-PCM continuum of water with SMD's radii (but at least 2 Å for metals), then converged the lowest candidates, followed each saddle downhill to both its ends by relaxations in short steps, and gave the vibrations, by differences of its forces. Its basis is def2-SVP on H to F, and def2-TZVP on heavier atoms without the main groups' f functions, with diffuse functions on N, chalcogens and halogens. Every structure, vibration and energy here is from DFT or beyond. ", "energies": "Final energies are single points by PySCF, in the def2-TZVPD basis with density fitting, in SMD's continuum of water at 25 °C, with SMD18's radii for Br and I and at least 2 Å for each metal. Elements past Kr have def2's scalar-relativistic core potentials, and there is no other relativity, no spin–orbit coupling and no counterpoise correction. The second continuum is C-PCM, with 1.2 times the van der Waals radii (1.32 Å for H, and at least 2.4 Å for metals) and no surface tensions. The values in a vacuum are on the same structures. There most ions with two or more negative charges don't bind their last electrons, which only the basis holds in. CCSD(T) is a composite estimate of its basis limit in a vacuum, with ωB97M-V's solvation energy added: Hartree–Fock in quadruple zeta, MP2's correlation extrapolated from triple and quadruple zeta (both by PySCF), and Psi4's DLPNO-CCSD(T) less its local MP2 in triple zeta, with its normal cut-offs, but for a tight one on pairs and looser ones on triples. The bases are jun-cc-pV(n+d)Z for H, B to F and Al to Cl, cc-pwCVnZ for the d block, and aug-cc-pwCVnZ less its highest diffuse shell for the heavier p block, with core potentials from Cu on. The d block's outer cores and the heavier p block's d shells are correlated, and other cores are frozen. On 14 small reactions of ours, the local approximation was 0.014 eV (0.6% of their mean size) from canonical CCSD(T) on average, and at most 0.04 eV (3%), and bound every complex a little too weakly.", "charges_and_bond_orders": "Charges, Wiberg's bond orders (both in intrinsic atomic orbitals) and frontier levels are ωB97M-V's in SMD. Atoms are numbered by their lines in that point's own structure, and angles are in degrees.", "free_energies": "A free energy adds to each method's energy the zero-point and thermal terms of a rigid rotor and harmonic oscillator, with Grimme's free-rotor entropy for soft modes, at 1 mol/L. Each state is the lowest arrangement that was found for it, with no symmetry number or entropy of conformers, so values are for one bond. Changes of conformer and of hydrogen bonds, the moves of protons away from an intermediate's centre or within the reactants' and products' complexes, and a metal's uptake of water are all taken to be fast.", "barriers_and_rates": "The barrier is the largest rise in free energy along the path, from the separate reactants, their complex, or any intermediate that is reached before that rise's top. B3LYP-D4, with estimated thermal terms, judges which minima off the path are so reached. But where such a minimum seemed deep enough to raise the barrier, and its way in lay within about 30 kJ/mol of that top, ωB97M-V at 25 °C settles it for all methods. Every method's barrier is along the path that is lowest by ωB97M-V, which needn't be its own lowest. Rates are Eyring's, with no tunnelling or recrossing. The continuum is that of pure water at 25 °C at every temperature, which is a rough stand-in for a hot or concentrated bath, and its own entropy is counted in the energy. Bringing molecules together costs a gas's entropy here, so a barrier from the separate reactants probably grows too fast with temperature, by roughly 15 kJ/mol in 100 K, and these rates give no reliable activation energy."}, "known_errors": "These calculations missed their check against measurements, in every method. On 31 measured rates of molecules in water, ωB97M-V's barriers are 13 kJ/mol (17%) off on average, which is over a hundredfold in rate. It orders 49 of 53 clearly different pairs of molecules' rates rightly, but its differences are about as far off as the measured ones are large. Against 19 etch rates of Si, Ge and their compounds, each taken as one site's barrier, it's 27 kJ/mol (30%) off, and orders only 16 of 21 clear pairs rightly, so it doesn't predict selectivities. Its 22 activation energies are 30 kJ/mol (51%) too low on average. No molecule tested an oxidation, fluoride's attack on Si, or any bond of Si or Ge but Si–O, and nothing tested HfO₂, ZrO₂, a low-k film or any III–V compound but AlN. For Si–O bonds, ωB97M-V's barriers are 13 kJ/mol (19%) too high on average for four methylsiloxanes with H₃O⁺ and OH⁻, but 30 (30%) too low against six etch rates of silica. Water's own path also runs in such a bath, so a barrier above water's doesn't mean that this etchant slows the step. In our own tests, three new searches in place of the one, with an earlier and less thorough way of following them up, moved 102 barriers by 4 kJ/mol (6%) on average, 13 of them by over 10, and by at most 26. Converging and vibrating the structures again in a triple-zeta basis on every atom moved 21 smaller cases' barriers by 1.2 kJ/mol (1.4%) on average, and by at most 4. The forces leave out the grid's response. Adding it, on a finer grid, moved 34 structures' free energies by 0.3 kJ/mol on average (0.4% of a typical barrier), and by at most 3.", "separate_reactants": {"about": "The zero of every level is the cluster alone at 1 mol/L, and the etchant together with its waters at 1 mol/L, each in the continuum. That leaves out the coming together of C₄H₁₂N⁺ and OH⁻ from a dilute bath, whose free energy is +6 kJ/mol by ωB97M-V at 1 mol/L, from three waters round each.", "cluster": {"centre": "Si2", "centre's_charge": 1.97, "centre's_neighbours": [{"atoms": "Si2–O5", "group": "O(Si), which leaves", "length_ang": 1.618, "bond_order": 0.72, "charge": -1.03, "hydrogen_bonds_accepted": 0}, {"atoms": "Si2–O1", "group": "OH", "length_ang": 1.633, "bond_order": 0.75, "charge": -0.91, "hydrogen_bonds_accepted": 0, "angle_from_the_leaving_atom": 112}, {"atoms": "Si2–O3", "group": "OH", "length_ang": 1.638, "bond_order": 0.75, "charge": -0.92, "hydrogen_bonds_accepted": 0, "angle_from_the_leaving_atom": 105}, {"atoms": "Si2–O4", "group": "OH", "length_ang": 1.633, "bond_order": 0.75, "charge": -0.91, "hydrogen_bonds_accepted": 0, "angle_from_the_leaving_atom": 112}], "highest_filled_eV": -11.136, "lowest_empty_eV": 0.59}, "etchant_with_its_waters": {"molecules": "C₄H₁₂N⁺ + OH⁻ + 3 H₂O", "highest_filled_eV": -9.823}}, "mechanism": "associative: the centre takes a new group, and the bond breaks afterwards", "lowest_path_found": [{"point": "the reactants' complex", "molecules": "Si₂H₅O₄⁻ + C₄H₁₂N⁺ + 4 H₂O", "free_energy_at_25_C_kJ_per_mol": {"ωB97M-V": -22.7, "PBE0-D3(BJ)": -25.2, "r²SCAN-D4": -26.8, "LC-ωPBE-D3(BJ)": -19.7, "ωB97M-V in C-PCM": -29.4}, "energy_without_thermal_terms_by_ωB97M-V_kJ_per_mol": -95.7, "centre": "Si2", "centre's_charge": 1.87, "centre's_neighbours": [{"atoms": "Si2–O5", "group": "O(Si), which leaves", "length_ang": 1.664, "bond_order": 0.64, "charge": -1.03, "hydrogen_bonds_accepted": 0}, {"atoms": "Si2–O1", "group": "OH", "length_ang": 1.655, "bond_order": 0.72, "charge": -0.95, "hydrogen_bonds_accepted": 0, "angle_from_the_leaving_atom": 107}, {"atoms": "Si2–O3", "group": "OH", "length_ang": 1.649, "bond_order": 0.73, "charge": -0.95, "hydrogen_bonds_accepted": 0, "angle_from_the_leaving_atom": 107}, {"atoms": "Si2–O4", "group": "O", "length_ang": 1.588, "bond_order": 0.95, "charge": -1.08, "hydrogen_bonds_accepted": 2, "angle_from_the_leaving_atom": 110}], "imaginary_modes_counted_as_real_per_cm": ["4i"]}, {"point": "saddle 1", "what": "Between the two ends of its descents, Si2–O7 forms.", "unstable_mode_per_cm": "175i", "that_mode_mostly_changes": ["Si2–O7"], "free_energy_at_25_C_kJ_per_mol": {"ωB97M-V": 29.8, "PBE0-D3(BJ)": 34.1, "r²SCAN-D4": 26.6, "LC-ωPBE-D3(BJ)": 37.7, "ωB97M-V in C-PCM": 21.4}, "energy_without_thermal_terms_by_ωB97M-V_kJ_per_mol": -48.6, "centre": "Si2", "centre's_charge": 1.88, "centre's_neighbours": [{"atoms": "Si2–O5", "group": "O(Si), which leaves", "length_ang": 1.668, "bond_order": 0.64, "charge": -1.03, "hydrogen_bonds_accepted": 0}, {"atoms": "Si2–O1", "group": "OH", "length_ang": 1.638, "bond_order": 0.75, "charge": -0.92, "hydrogen_bonds_accepted": 0, "angle_from_the_leaving_atom": 99}, {"atoms": "Si2–O3", "group": "OH", "length_ang": 1.658, "bond_order": 0.71, "charge": -0.91, "hydrogen_bonds_accepted": 0, "angle_from_the_leaving_atom": 98}, {"atoms": "Si2–O4", "group": "OH", "length_ang": 1.657, "bond_order": 0.73, "charge": -0.92, "hydrogen_bonds_accepted": 0, "angle_from_the_leaving_atom": 99}, {"atoms": "Si2–O7", "group": "OH", "length_ang": 2.402, "bond_order": 0.21, "charge": -0.9, "hydrogen_bonds_accepted": 2, "angle_from_the_leaving_atom": 177}]}, {"point": "intermediate 1", "what": "an adduct", "molecules": "Si₂H₇O₅⁻ + C₄H₁₂N⁺ + 3 H₂O", "free_energy_at_25_C_kJ_per_mol": {"ωB97M-V": 2.0, "PBE0-D3(BJ)": 7.7, "r²SCAN-D4": 4.8, "LC-ωPBE-D3(BJ)": 7.5, "ωB97M-V in C-PCM": -5.7}, "energy_without_thermal_terms_by_ωB97M-V_kJ_per_mol": -85.4, "centre": "Si2", "centre's_charge": 1.85, "centre's_neighbours": [{"atoms": "Si2–O5", "group": "O(Si), which leaves", "length_ang": 1.77, "bond_order": 0.54, "charge": -1.04, "hydrogen_bonds_accepted": 0}, {"atoms": "Si2–O1", "group": "OH", "length_ang": 1.701, "bond_order": 0.65, "charge": -0.88, "hydrogen_bonds_accepted": 1, "angle_from_the_leaving_atom": 90}, {"atoms": "Si2–O3", "group": "OH", "length_ang": 1.702, "bond_order": 0.65, "charge": -0.89, "hydrogen_bonds_accepted": 1, "angle_from_the_leaving_atom": 90}, {"atoms": "Si2–O4", "group": "OH", "length_ang": 1.692, "bond_order": 0.68, "charge": -0.92, "hydrogen_bonds_accepted": 0, "angle_from_the_leaving_atom": 90}, {"atoms": "Si2–O13", "group": "OH", "length_ang": 1.768, "bond_order": 0.56, "charge": -0.91, "hydrogen_bonds_accepted": 1, "angle_from_the_leaving_atom": 177}], "imaginary_modes_counted_as_real_per_cm": ["8i"]}, {"point": "saddle 2", "what": "Between the two ends of its descents, Si2–O5 breaks.", "unstable_mode_per_cm": "197i", "that_mode_mostly_changes": ["Si2–O5"], "free_energy_at_25_C_kJ_per_mol": {"ωB97M-V": 20.3, "PBE0-D3(BJ)": 26.5, "r²SCAN-D4": 20.6, "LC-ωPBE-D3(BJ)": 28.3, "ωB97M-V in C-PCM": 12.8}, "energy_without_thermal_terms_by_ωB97M-V_kJ_per_mol": -54.9, "centre": "Si2", "centre's_charge": 1.88, "centre's_neighbours": [{"atoms": "Si2–O5", "group": "O(Si), which leaves", "length_ang": 2.292, "bond_order": 0.24, "charge": -1.06, "hydrogen_bonds_accepted": 1}, {"atoms": "Si2–O1", "group": "OH", "length_ang": 1.691, "bond_order": 0.64, "charge": -0.9, "hydrogen_bonds_accepted": 1, "angle_from_the_leaving_atom": 178}, {"atoms": "Si2–O3", "group": "OH", "length_ang": 1.657, "bond_order": 0.72, "charge": -0.91, "hydrogen_bonds_accepted": 0, "angle_from_the_leaving_atom": 84}, {"atoms": "Si2–O4", "group": "OH", "length_ang": 1.65, "bond_order": 0.72, "charge": -0.89, "hydrogen_bonds_accepted": 1, "angle_from_the_leaving_atom": 84}, {"atoms": "Si2–O7", "group": "OH", "length_ang": 1.657, "bond_order": 0.73, "charge": -0.92, "hydrogen_bonds_accepted": 0, "angle_from_the_leaving_atom": 81}], "other_imaginary_modes_counted_as_real_per_cm": ["19i"]}, {"point": "the products' complex", "molecules": "SiH₄O₄ + C₄H₁₂N⁺ + SiH₃O⁻ + 3 H₂O", "free_energy_at_25_C_kJ_per_mol": {"ωB97M-V": -23.5, "PBE0-D3(BJ)": -29.1, "r²SCAN-D4": -32.6, "LC-ωPBE-D3(BJ)": -20.7, "ωB97M-V in C-PCM": -33.8}, "energy_without_thermal_terms_by_ωB97M-V_kJ_per_mol": -96.8, "centre": "Si2", "centre's_charge": 1.92, "centre's_neighbours": [{"atoms": "Si2–O5", "group": "O(Si), which leaves", "length_ang": 3.637, "bond_order": 0, "charge": -1.02, "hydrogen_bonds_accepted": 3}, {"atoms": "Si2–O1", "group": "OH", "length_ang": 1.627, "bond_order": 0.78, "charge": -0.96, "hydrogen_bonds_accepted": 0}, {"atoms": "Si2–O3", "group": "OH", "length_ang": 1.639, "bond_order": 0.76, "charge": -0.95, "hydrogen_bonds_accepted": 0}, {"atoms": "Si2–O4", "group": "OH", "length_ang": 1.633, "bond_order": 0.75, "charge": -0.95, "hydrogen_bonds_accepted": 0}, {"atoms": "Si2–O13", "group": "OH", "length_ang": 1.648, "bond_order": 0.72, "charge": -0.92, "hydrogen_bonds_accepted": 0}]}], "barrier": {"at_25_C_kJ_per_mol": {"ωB97M-V": 52.5, "PBE0-D3(BJ)": 59.3, "r²SCAN-D4": 53.4, "LC-ωPBE-D3(BJ)": 57.4, "ωB97M-V in C-PCM": 50.9}, "range_over_the_methods_kJ_per_mol": 8.4, "that_range_as_percent_of_ωB97M-V's_barrier": 16, "by_ωB97M-V_it_runs": "from the reactants' complex to saddle 1", "its_parts_by_ωB97M-V_kJ_per_mol": {"energy_in_a_vacuum": 30.1, "the_continuum": 17.0, "zero_point_energy": -0.5, "thermal_enthalpy": -3.4, "minus_T_times_entropy": 9.3}, "the_same_rise_by_the_structures'_B3LYP-D4_kJ_per_mol": 69.9}, "rates": [{"celsius": 25, "barrier_by_ωB97M-V_kJ_per_mol": 52.5, "log10_of_the_rate_per_second_with_1_mol_per_L_of_etchant_with_its_parts_together": {"ωB97M-V": 3.6, "PBE0-D3(BJ)": 2.4, "r²SCAN-D4": 3.4, "LC-ωPBE-D3(BJ)": 2.7, "ωB97M-V in C-PCM": 3.9}}, {"celsius": 80, "barrier_by_ωB97M-V_kJ_per_mol": 53.9, "log10_of_the_rate_per_second_with_1_mol_per_L_of_etchant_with_its_parts_together": {"ωB97M-V": 4.9, "PBE0-D3(BJ)": 3.9, "r²SCAN-D4": 4.8, "LC-ωPBE-D3(BJ)": 4.2, "ωB97M-V in C-PCM": 5.1}}], "net_reaction": {"about": "That bond's reaction with the neutral reagent, between separate molecules in the continuum with no explicit water, each at 1 mol/L but for water, which is pure. Against eight measured equilibria, ωB97M-V's net reactions are 28 kJ/mol (109%) too favourable for the four in which HF replaces a borate's OH, and 6 (47%) off on average for the rest.", "smiles": "O + O[Si](O)(O)O[SiH3] >> O[SiH3] + O[Si](O)(O)O", "free_energy_at_25_C_kJ_per_mol": {"ωB97M-V": 4.7, "PBE0-D3(BJ)": 5.0, "r²SCAN-D4": 3.9, "LC-ωPBE-D3(BJ)": 6.6, "CCSD(T)": 7.1, "ωB97M-V in C-PCM": 5.4}, "energy_without_thermal_terms_by_ωB97M-V_kJ_per_mol": 17.2}, "starts_in_the_search": 9652, "series": ["Si–OSiH₃, with OH or F on the centre, in which what changes is the number of F groups on the centre", "Si–OSiH₃, with OH or OSiH₃ on the centre, in which what changes is the number of OSiH₃ groups on the centre", "Si(OH)₂–OSiH₃, with OH or O⁻ on the centre, in which what changes is the number of O⁻ groups on the centre", "Si(OH)₃ bound to another Si through O, in which what changes is the group that leaves", "Si–OSiH₃, with OH or CH₃ on the centre, in which what changes is the number of CH₃ groups on the centre", "Si–OSiH₃, with OH or H on the centre, in which what changes is the number of H groups on the centre", "Si–OSiH₃, with OH or NH₂ on the centre, in which what changes is the number of NH₂ groups on the centre", "Si(OH)₃ bound to SiH₃ through a bridge, in which what changes is the bridge", "Si(OH)₃–OSiH₃ with each etchant"], "structures_ang": {"the separate cluster": ["O -1.291 1.929 0.038", "Si -0.788 0.436 0.470", "O 0.247 0.451 1.739", "O -2.203 -0.311 0.795", "O 0.019 -0.307 -0.720", "Si 1.414 -0.958 -1.309", "H -0.630 2.605 -0.171", "H -0.037 0.858 2.571", "H -2.192 -1.245 1.052", "H 2.207 0.100 -1.977", "H 2.203 -1.549 -0.201", "H 1.050 -2.008 -2.287"], "the reactants' complex": ["O 3.251 1.758 0.217", "Si 1.606 1.846 0.052", "O 1.327 3.471 0.048", "O 1.018 1.075 -1.206", "O 0.954 1.234 1.455", "Si 1.354 0.693 2.945", "O 2.112 -1.190 -1.873", "C -1.601 -1.686 -1.352", "N -1.657 -1.604 0.144", "C -2.038 -0.213 0.555", "C -2.678 -2.574 0.659", "C -0.313 -1.946 0.713", "O -1.181 4.122 -0.881", "O -1.164 1.859 -2.372", "O 3.975 -0.902 0.099", "H 3.609 0.838 0.206", "H 0.438 3.762 -0.269", "H 1.667 -0.303 -1.656", "H 2.056 1.742 3.728", "H 0.108 0.314 3.653", "H 2.238 -0.499 2.854", "H 2.527 -1.065 -2.739", "H -2.588 -1.426 -1.751", "H -0.844 -0.981 -1.711", "H -1.332 -2.711 -1.634", "H -1.281 0.480 0.175", "H -3.022 0.017 0.130", "H -2.073 -0.172 1.650", "H -2.383 -3.584 0.353", "H -3.653 -2.314 0.230", "H -2.709 -2.498 1.752", "H -0.381 -1.906 1.806", "H -0.045 -2.957 0.386", "H 0.415 -1.217 0.345", "H -1.281 3.337 -1.483", "H -1.186 4.894 -1.466", "H -0.325 1.512 -1.916", "H -1.866 1.241 -2.120", "H 3.325 -1.120 -0.619", "H 3.620 -1.326 0.896"], "saddle 1": ["O 0.326 0.428 1.621", "Si -1.103 -0.290 1.973", "O -2.128 -0.660 0.724", "O -1.766 0.054 3.451", "O -0.549 -1.830 2.300", "Si -0.825 -3.383 1.874", "O -2.017 1.883 1.514", "C 1.708 0.552 -1.824", "N 1.358 -0.891 -2.035", "C 1.832 -1.695 -0.860", "C 2.021 -1.389 -3.283", "C -0.128 -1.030 -2.168", "O -1.260 2.541 -0.881", "O 0.928 3.055 0.790", "O -0.836 3.771 2.827", "H 0.397 1.368 1.351", "H -2.548 0.133 0.357", "H -2.118 0.958 3.468", "H -0.696 -3.581 0.409", "H -2.185 -3.820 2.288", "H 0.178 -4.234 2.561", "H -2.978 1.906 1.626", "H 2.797 0.635 -1.732", "H 1.352 1.125 -2.688", "H 1.218 0.897 -0.909", "H 2.920 -1.585 -0.782", "H 1.342 -1.311 0.041", "H 1.563 -2.745 -1.027", "H 1.755 -2.444 -3.421", "H 1.663 -0.791 -4.129", "H 3.106 -1.280 -3.169", "H -0.365 -2.089 -2.328", "H -0.458 -0.430 -3.024", "H -0.599 -0.674 -1.245", "H -1.623 2.259 0.029", "H -1.068 1.713 -1.344", "H 0.261 2.995 0.069", "H 0.430 3.462 1.535", "H -0.550 3.404 3.676", "H -1.355 3.018 2.367"], "intermediate 1": ["O -1.101 -0.152 -1.860", "Si -0.585 1.466 -1.769", "O -0.472 2.265 -0.271", "O -0.165 2.302 -3.180", "O 1.090 0.918 -1.603", "Si 2.472 1.065 -2.438", "O -2.998 -1.670 -0.612", "C -0.148 -0.988 1.641", "N 1.308 -1.343 1.605", "C 1.654 -2.159 2.814", "C 1.600 -2.136 0.366", "C 2.128 -0.087 1.598", "O -2.287 1.932 -1.886", "O -4.182 0.856 -0.266", "O -2.419 1.905 1.681", "H -0.338 -0.746 -1.868", "H 0.419 2.197 0.101", "H -0.923 2.712 -3.619", "H 2.380 0.504 -3.815", "H 3.537 0.312 -1.720", "H 2.931 2.478 -2.558", "H -2.592 -2.001 0.203", "H -0.731 -1.916 1.654", "H -0.387 -0.401 0.750", "H -0.342 -0.401 2.546", "H 2.721 -2.408 2.772", "H 1.435 -1.565 3.709", "H 1.047 -3.071 2.803", "H 2.664 -2.398 0.364", "H 0.982 -3.041 0.380", "H 1.358 -1.518 -0.505", "H 1.899 0.483 2.506", "H 1.866 0.489 0.703", "H 3.188 -0.365 1.577", "H -2.423 2.878 -1.741", "H -2.293 -1.127 -1.045", "H -3.943 -0.095 -0.279", "H -3.522 1.253 -0.895", "H -3.132 1.519 1.128", "H -1.697 2.054 1.029"], "saddle 2": ["O -2.570 -1.846 1.571", "Si -1.602 -0.487 1.843", "O -0.166 -1.282 2.069", "O -1.886 0.206 0.373", "O -0.341 1.388 2.223", "Si 0.857 1.782 3.230", "O -2.400 0.111 3.167", "C 0.782 0.783 -2.375", "N 1.664 -0.154 -1.606", "C 2.903 -0.439 -2.400", "C 2.041 0.476 -0.299", "C 0.927 -1.434 -1.352", "O -2.208 -3.297 -0.789", "O -2.549 -0.804 -2.094", "O -0.930 2.812 0.154", "H -2.641 -2.461 2.314", "H 0.610 -0.717 2.186", "H -1.567 1.121 0.208", "H 1.892 0.699 3.301", "H 0.397 2.009 4.635", "H 1.566 3.024 2.800", "H -1.997 0.942 3.463", "H -0.118 0.976 -1.782", "H 0.518 0.310 -3.328", "H 1.333 1.715 -2.548", "H 2.609 -0.899 -3.350", "H 3.536 -1.123 -1.823", "H 3.427 0.507 -2.579", "H 2.674 -0.226 0.255", "H 2.589 1.403 -0.506", "H 1.128 0.692 0.264", "H 0.027 -1.206 -0.774", "H 1.583 -2.107 -0.787", "H 0.658 -1.878 -2.317", "H -2.333 -2.543 -1.404", "H -2.310 -2.865 0.089", "H -2.347 -0.422 -1.206", "H -3.488 -0.617 -2.239", "H -0.639 2.408 1.032", "H -1.629 3.443 0.382"], "the products' complex": ["O 1.191 1.553 0.263", "Si 1.585 2.042 -1.237", "O 3.021 1.400 -1.695", "O 0.463 1.717 -2.378", "O 1.933 -0.789 1.018", "Si 1.576 -1.399 2.471", "O 1.540 -2.204 -1.163", "C -1.522 -0.967 -0.173", "N -2.471 0.006 0.459", "C -2.604 1.213 -0.421", "C -1.940 0.422 1.798", "C -3.812 -0.640 0.632", "O 1.612 3.690 -1.257", "O 0.337 -0.848 -3.166", "O 4.301 -0.122 0.123", "H 1.456 0.619 0.575", "H 3.552 0.889 -1.026", "H 0.387 0.773 -2.682", "H 0.506 -2.441 2.407", "H 1.089 -0.353 3.422", "H 2.757 -2.045 3.121", "H 2.419 -2.508 -1.431", "H -1.922 -1.257 -1.151", "H -0.551 -0.478 -0.288", "H -1.432 -1.842 0.480", "H -3.295 1.917 0.057", "H -2.994 0.892 -1.394", "H -1.614 1.665 -0.540", "H -1.839 -0.472 2.425", "H -0.965 0.898 1.651", "H -2.647 1.128 2.249", "H -4.183 -0.940 -0.355", "H -3.695 -1.517 1.280", "H -4.492 0.087 1.091", "H 2.155 4.134 -0.590", "H 1.691 -1.669 -0.323", "H 0.769 -1.360 -2.429", "H -0.580 -1.159 -3.184", "H 3.444 -0.417 0.564", "H 4.778 0.384 0.798"]}, "run_times": ["search by a learned potential (OrbMol-v2) plus a model of solvation (40 atoms): 1,491 s on 32 vCPUs (AMD EPYC).", "convergence of saddles, with the descents to their ends, by B3LYP-D4 in C-PCM water, in PySCF, 2 runs (40 atoms): 928 to 1,132 s each on 16 vCPUs (AMD EPYC).", "relaxation of the lowest candidates by B3LYP-D4 in C-PCM water, in PySCF, 3 runs (40 atoms): 804 to 1,055 s each on 16 vCPUs (AMD EPYC, Intel Xeon).", "vibrations by B3LYP-D4 in C-PCM water, in PySCF, 5 runs (40 atoms): 1,516 to 2,017 s each on 32 vCPUs (AMD EPYC, Intel Xeon).", "search by a learned potential (OrbMol-v2) plus a model of solvation, 2 runs (12 to 28 atoms): 74 to 2,044 s each on 16 vCPUs (AMD EPYC).", "relaxation of the lowest candidates by B3LYP-D4 in C-PCM water, in PySCF, 4 runs (3 to 12 atoms): 17 to 195 s each on 4 vCPUs (AMD EPYC).", "vibrations by B3LYP-D4 in C-PCM water, in PySCF, 4 runs (3 to 12 atoms): 7 to 177 s each on 4 vCPUs (AMD EPYC).", "relaxation of the lowest candidates by B3LYP-D4 in C-PCM water, in PySCF (28 atoms): 419 s on 8 vCPUs (AMD EPYC).", "vibrations by B3LYP-D4 in C-PCM water, in PySCF (28 atoms): 659 s on 16 vCPUs (AMD EPYC).", "search by a learned potential (OrbMol-v2) plus a model of solvation, 3 runs (3 to 9 atoms): 10 to 208 s each on 4 vCPUs (AMD EPYC).", "def2-TZVPD single points in PySCF, in four functionals in SMD water, and in ωB97M-V also in C-PCM and a vacuum, 5 runs (40 atoms): 1,472 to 1,508 s each on 8 vCPUs (AMD EPYC, Intel Xeon).", "def2-TZVPD single points in PySCF, in four functionals in SMD water, and in ωB97M-V also in C-PCM and a vacuum, 5 runs (3 to 28 atoms): 18 to 758 s each on 4 vCPUs (AMD EPYC, Intel Xeon)."]}